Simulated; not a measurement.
{"formula": "LiFe(SeO3)2", "space_group": "I-42d", "property": "band gap and magnetic moments under pressure", "method": {"name": "r²SCAN+U (U = 2.5 eV on Fe), from cells of slightly less and more volume with the shape and atoms relaxed, at 0 K", "program": "dft", "known_error": "In our tests of r²SCAN on nine mostly stiff crystals without moments, the gap's dE/d ln V was on average 1.0 eV from the measured one and its dE/dP 7 meV per GPa, though a soft crystal's error per GPa can be many times that, and those tests say nothing of a magnet's slopes."}, "notes": ["The remaining notes are on the crystal's structure and ground state.", "In our tests on oxides, the gap in r²SCAN with a U missed measured ones by 0.5 eV on average, and was about as often too wide as too narrow.", "r²SCAN+U can choose the wrong magnetic order, or give one to a crystal that really has none."], "caution": "Some of these results are doubtful; see the notes after them.", "values": {"gap_slope_with_pressure_meV_per_GPa": null, "gap_slope_with_log_volume_eV": null, "least_direct_gap_slope_with_log_volume_eV": null, "log_moment_slope_with_log_volume": -0.01, "hydrostatic_bulk_modulus_GPa": 44.5}, "structure": {"cell": {"a": 10.696, "c": 9.999}, "sites": [["Li", "8d", 0.0648, 0.25, 0.125], ["Fe", "8d", 0.7886, 0.25, 0.125], ["Se", "16e", 0.0541, 0.7253, 0.8403], ["O", "16e", 0.0701, 0.7094, 0.2543], ["O", "16e", 0.0814, 0.2084, 0.7901], ["O", "16e", 0.1592, 0.6828, 0.4949]], "relaxed_in": "r²SCAN+U (U = 2.5 eV on Fe)", "starting_structure": "a calculated one from the Materials Project"}, "ground_state": {"method": "r²SCAN+U", "program": "dft", "energy_above_hull_meV_per_atom": 0, "band_gap_eV": 2.86, "magnetic_order": "antiferromagnetic"}, "notes_on_the_results": {"notes": ["With 2% less and more volume (steps of 0.02 in ln V), and the shape and atoms relaxed, in the same magnetic order, the pressure changes by +0.91 and −0.87 GPa, which is a bulk modulus of 44.5 GPa. Each 1% of volume changes a by 0.27% and c by 0.46%.", "The r²SCAN+U gap changes by +11 meV when squeezed and by −19 meV when stretched. Those make no single slope. The squeezed side alone gives a dE/d ln V of −0.54 eV and the stretched side −0.97, and neither counts as a result.", "The least direct gap changes by +10 meV when squeezed and by −18 meV when stretched. Those make no single slope. The squeezed side alone gives a dE/d ln V of −0.51 eV and the stretched side −0.92, and neither counts as a result.", "The integral of the spin density's size, which is 0.49 μB per atom, changes by +0.01% when squeezed and by −0.01% when stretched, so d ln m/d ln V is −0.01."]}, "run_times": {"this_property": ["r²SCAN+U relaxation in a fixed cell, 5 runs (40 atoms, 4×4×4 k-mesh, spin-polarised): from 75 s (2 steps) to 2.8 min (6 steps) on 16 vCPUs (AMD EPYC), summing to 9.5 min.", "r²SCAN+U single point with band energies, 3 runs (40 atoms, 4×4×4 k-mesh, bands at 13 k-points, spin-polarised): 40 to 55 s each on 16 vCPUs (AMD EPYC), summing to 2.5 min.", "Together these used 3.2 vCPU-hours."]}}